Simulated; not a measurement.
{"formula": "C12H17NOZn", "space_group": "P-1", "property": "spin–orbit splittings at the band edges", "method": {"name": "r²SCAN with spin–orbit coupling", "program": "dft", "known_error": "In our tests on 11 semiconductors with no atom heavier than tellurium, r²SCAN's split-off energies were typically 5% under the measured ones (in Carrier and Wei, arXiv:cond-mat/0403409), while its gaps are usually too narrow, and its spin splittings have had only one test against measurement (Sakano et al., arXiv:1205.3005)."}, "notes": ["The bands, and so the gap, were made self-consistent with spin–orbit coupling, with no atom moved.", "The crystal has an inversion, which with time reversal keeps every level twofold, so no band's spins are split.", "Coordinates of k are in the reciprocal axes of the conventional cell.", "The remaining notes are on the crystal's structure and ground state.", "In a crystal of molecules, the gap in r²SCAN+rVV10 was typically 35 to 45% narrower than by G₀W₀ in our tests."], "values": {"r²SCAN_gap_without_the_coupling_eV": 2.19, "r²SCAN_gap_with_the_coupling_eV": 2.19, "valence_top_at": "zone-boundary point k = (0, 0, 0.5)", "conduction_bottom_at": "zone-boundary point k = (0.5, 0, −0.5)", "valence_spin_splitting_meV": 0, "valence_spin_splitting_coefficient_α_eV_Å": 0, "conduction_spin_splitting_meV": 0, "conduction_spin_splitting_coefficient_α_eV_Å": 0}, "structure": {"cell": {"a": 8.044, "b": 8.662, "c": 9.383, "alpha": 78.23, "beta": 88.41, "gamma": 60.96}, "sites": [["N", "2i", 0.1896, 0.1241, 0.3429], ["H", "2i", 0.0639, 0.6821, 0.2634], ["H", "2i", 0.0946, 0.4598, 0.8027], ["H", "2i", 0.1277, 0.7699, 1.0065], ["H", "2i", 0.1134, 0.3314, 0.0661], ["H", "2i", 0.1389, 0.0294, 0.0957], ["H", "2i", 0.242, 0.5711, 0.9392], ["H", "2i", 0.2827, 0.9094, 0.8217], ["H", "2i", 0.27, 0.3662, 0.1683], ["H", "2i", 0.3156, 0.8398, 0.2206], ["H", "2i", 0.3607, 0.4726, 0.7063], ["H", "2i", 0.3777, 0.6369, 0.0294], ["H", "2i", 0.3544, 0.2478, 0.0264], ["H", "2i", 0.3968, 0.7081, 0.7594], ["H", "2i", 0.38, 0.933, 0.0568], ["H", "2i", 0.4611, 0.0256, 0.2628], ["H", "2i", 0.4704, 0.1825, 0.3766], ["H", "2i", 0.4645, 0.6698, 0.4795], ["Zn", "2i", 0.0488, 0.8887, 0.6614], ["C", "2i", 0.0531, 0.3102, 0.6719], ["C", "2i", 0.0727, 0.2238, 0.5577], ["C", "2i", 0.1507, 0.3933, 0.7125], ["C", "2i", 0.2135, 0.1951, 0.4475], ["C", "2i", 0.2528, 0.6886, 0.9523], ["C", "2i", 0.2659, 0.7958, 0.8051], ["C", "2i", 0.2595, 0.2704, 0.1146], ["C", "2i", 0.2852, 0.9656, 0.1446], ["C", "2i", 0.3068, 0.4014, 0.6561], ["C", "2i", 0.3107, 0.0921, 0.2213], ["C", "2i", 0.3671, 0.2319, 0.4555], ["C", "2i", 0.4064, 0.3215, 0.5429], ["O", "2i", 0.0438, 0.8383, 0.4555]], "relaxed_in": "r²SCAN+rVV10", "starting_structure": "a measured one from the Crystallography Open Database"}, "ground_state": {"method": "r²SCAN+rVV10", "program": "dft", "energy_above_hull_meV_per_atom": 166, "magnetic_order": "none"}, "notes_on_the_results": {"notes": ["Without the coupling, neither edge is a threefold level that lies clear of the other bands, so no split-off energy is given.", "The remaining notes are on the crystal's structure and ground state.", "Its volume ends 7% smaller than in the measured structure from which it began. The calculation leaves out thermal and zero-point expansion."]}, "run_times": {"this_property": ["r²SCAN single point, 2 runs (64 atoms): 8 s (18 k-points) and 20 s (80 k-points) on 16 vCPUs (AMD EPYC).", "r²SCAN single point with band energies, 3 runs (64 atoms, 18 k-points): from 17 s (bands at 30 k-points) to 22 s (bands at 52 k-points) on 16 vCPUs, summing to 61 s.", "r²SCAN+SOC single point with band energies (64 atoms, 18 k-points, with a search for the band edges over many further k-points): 29 s on 16 vCPUs (AMD EPYC).", "Together these used 31 vCPU-minutes."]}}